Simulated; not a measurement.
{"formula": "CuMg31O32", "space_group": "P4/mmm", "property": "orbital make-up of the electronic states", "method": {"name": "r²SCAN+U (U = 3 eV on Cu), with Löwdin's projections of the states", "program": "our DFT code", "known_error": "In our tests on eleven compounds of Cr to Ni, VASP's U, which acts on other orbitals than our DFT code's, gave the d states 1 to 9 points more of the valence edge, in one made the lowest empty state another band's, and moved the d states' centre up by up to 0.4 eV and the anion's p down by up to 0.6 in the five where those were compared, while another choice of orbitals often changes a share by 10 to 60% of itself."}, "notes": ["Our DFT code projects the states on free atoms' orbitals, made orthogonal by Löwdin's method, and our own script averages over energy, so counts and shares are approximate.", "A shell's centre is the mean energy of the middle 80% of its filled states, over all its element's atoms, and its marks are the means around their 10% and 90% points. Its count includes its share of the bonds, so a formally empty shell has one too.", "What a shell has below the lowest energy that is counted, as in the 2s bands of N, O and F, is left out, so its count can be short.", "Energies are from the valence-band top, and states are counted down to −12 eV. A shell may have gaps between its marks, so its centre is a mean and needn't be a level. Weight in a distant band can pull a mark far out, and the centre too.", "The U lowers the filled states of the shell that it acts on and raises the empty ones, so these figures depend on its size.", "The shares of the highest filled and the lowest empty state are means over any states that are degenerate with them. Those within 0.3 eV can differ, since a flatter band nearby can outweigh that state.", "The rest of the states lies in shells that aren't named, such as most elements' outer s, or in no orbital, as between the atoms. Most metals' empty p shells aren't projected on, so their neighbours' counts and shares take in part of that weight.", "The remaining notes are on the crystal's structure and ground state.", "In our tests on ten oxides and oxychlorides of divalent Cu, the gap in r²SCAN with a U missed measured ones by 0.4 eV on average, and was from 1.0 too narrow to 0.4 too wide.", "r²SCAN+U can choose the wrong magnetic order, or give one to a crystal that really has none.", "With a U, an order of the d orbitals can distort a crystal far more than it really does."], "caution": "The crystal's structure or ground state is in some doubt; see the notes after the results.", "structure": {"cell": {"a": 8.427, "c": 8.378}, "sites": [["Cu", "1a", 0, 0, 0], ["Mg", "1b", 0, 0, 0.5], ["Mg", "1c", 0.5, 0.5, 0], ["Mg", "1d", 0.5, 0.5, 0.5], ["Mg", "2e", 0, 0.5, 0.5], ["Mg", "2f", 0, 0.5, 0], ["Mg", "4j", 0.2496, 0.2496, 0], ["Mg", "4k", 0.2498, 0.2498, 0.5], ["Mg", "8s", 0.2508, 0, 0.2482], ["Mg", "8t", 0.2501, 0.5, 0.2498], ["O", "2g", 0, 0, 0.2428], ["O", "2h", 0.5, 0.5, 0.2505], ["O", "4i", 0, 0.5, 0.2513], ["O", "4l", 0.2569, 0, 0], ["O", "4m", 0.2479, 0, 0.5], ["O", "4n", 0.2507, 0.5, 0], ["O", "4o", 0.2498, 0.5, 0.5], ["O", "8r", 0.2496, 0.2496, 0.25]], "relaxed_in": "r²SCAN+U (U = 3 eV on Cu)", "starting_structure": "a guess, made by putting other elements into another crystal's structure, and relaxing or resizing it with learned potentials"}, "values": {"filled_shells": {"Cu 3d": {"electrons_per_atom": 9.2, "centre_eV": -3.72, "lower_mark_eV": -5.6, "upper_mark_eV": -1.2}, "O 2p": {"electrons_per_atom": 5.5, "centre_eV": -2.61, "lower_mark_eV": -4.6, "upper_mark_eV": -1.3}}, "shares_within_0.3_eV_of_the_valence_band_top_percent": {"O 2p": 63, "Cu 3d": 34, "the rest": 3}, "shares_within_0.3_eV_of_the_conduction_band_bottom_percent": {"Cu 3d": 68, "O 2p": 27, "the rest": 4}, "shares_of_the_highest_filled_state_percent": {"O 2p": 65, "Cu 3d": 32, "the rest": 3}, "shares_of_the_lowest_empty_state_percent": {"Cu 3d": 69, "O 2p": 26, "the rest": 5}, "other_spins_edge_below_the_valence_band_top_eV": 0.34, "other_spins_edge_above_the_conduction_band_bottom_eV": 3.0, "top_and_bottom_have_opposite_spins": false}, "ground_state": {"method": "r²SCAN+U", "program": "our DFT code", "energy_above_hull_meV_per_atom": 7, "magnetic_order": "ferromagnetic", "kind_of_order_is_decided_in_this_method": false}, "notes_on_the_results": {"notes": ["The remaining notes are on the crystal's structure and ground state.", "The crystal's relaxation began in space group Pm-3m with 64 atoms in the primitive cell, and didn't keep that symmetry.", "The magnetic order is undecided, since the lowest states are too close to rank with confidence. The spins lie 8.4 Å or more apart and hardly couple, so they would be paramagnetic at all but the lowest temperatures.", "The electrons with a U may settle in several states, and this is the lowest that a search found in this cell."]}, "run_times": {"this_property": ["Our DFT code, r²SCAN+U single point with density of states (64 atoms, 3×3×3 k-mesh, 7×7×7 k-mesh for the density of states, spin-polarised): 3.3 min on 16 vCPUs (Intel Xeon)."]}}